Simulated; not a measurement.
{"property": "capture of carriers at a defect's level", "host": "crystalline InGaZnO₄, with Ga and Zn ordered in rows", "formula": "InGaZnO4", "space_group": "P2/m", "defect": "Li on a site of Zn next to a vacancy of In", "symbol": "Li_Zn–v_In", "level": "(-2/-3)", "lies_on": "site 2 of In's 2 kinds (6 O at a mean 2.19 Å in the crystal)", "series": ["Capture at the levels of Li_Zn–v_In in crystalline InGaZnO₄, with Ga and Zn ordered in rows", "Capture at the (-2/-3) level of Li_Zn in crystalline InGaZnO₄, with Ga and Zn ordered in rows, alone and with a neighbouring defect", "Capture at the (-2/-3) level of v_In in crystalline InGaZnO₄, with Ga and Zn ordered in rows, alone and with a neighbouring defect"], "method": "Every value is calculated by DFT, and not measured, in our plane-wave PAW DFT code. Each is under its method's name: the screened hybrid HSE06; DD-r²SCAN, which is r²SCAN with a share of 1/ε∞ = 0.247 of unscreened exact exchange; the middle-range hybrid HISS; or plain r²SCAN, whose gap is too narrow. The cell has 168 sites, on r²SCAN's lattice, with one mean-value k-point and smooth cutoffs centred on 510 eV (HSE06 and HISS) and 540 eV (DD-r²SCAN and r²SCAN). Each charge's start came from a search of many sites, shapes and spins in r²SCAN and HSE06, on an earlier build. HSE06 relaxed those starts. To find two states that a downhill path joins, one charge's structure is then given the other charge and relaxed. Each method relaxed both states at those spins, and followed each along the line through the minima, with closed shells kept unpolarised. Lower electronic states were searched for at both minima's structures, and not at the other points. The points take a looser SCF tolerance than the default, which moved a test's energy by under 0.2 meV. Where the carrier leaves its orbital on the defect, the difference of the two curves is extended as a straight line. Levels have Kumagai and Oba's correction (Phys. Rev. B 89, 195205), and count from that method's own band edges. The ions beyond the cell are added, as a second vibration that a point charge displaces, to the relaxation energies, Huang–Rhys factors, light, barriers and cross-sections. Cross-sections follow Alkauskas, Yan and Van de Walle (Phys. Rev. B 90, 075202), on each method's anharmonic curves. All take HSE06's electron–phonon coupling with the bands within 26 meV of the edge, uncorrected for the cell's charge, and a point charge's Sommerfeld factor at HSE06's harmonic mean mass. That analysis is by our own code. There is no spin–orbit coupling, dispersion term, vibrational entropy or narrowing of the gap by vibrations.", "lab_check": {"result": "This kind missed most of the marks that were set before it was compared with measurements. Only its levels passed. The figures are HSE06's, mostly for Si, Ge and GaN, and no gate oxide or silicon nitride was checked.", "levels": "Passed in HSE06 and DD-r²SCAN, and missed in the other two. 55 of 57 were found, and missed by 0.13 eV on average (10% of the gap), and by up to 0.67. DD-r²SCAN's missed by 0.13, HISS's by 0.18 and r²SCAN's by 0.28. Differences within a host missed by 0.14 eV, which is 90% of their mean size, though those over 0.2 eV had the right sign in 93% of pairs. The only three in oxides (Ga₂O₃ and ZnO) were all about 0.4 eV too shallow (34 to 71% of their depth). HSE06's gaps of GaN and AlN are 8% too narrow, and the other hybrids' 5 to 16% too wide. Oxides' gaps may be further off.", "relaxation_energies": "Missed. 20 were too large by 0.17 eV on average (53% of the measured mean), as an offset and not a factor, and the other hybrids' were larger still. In GaN about 0.07 eV of that comes from how the measured ones are defined. Changes within a host were good to 28%, and those over 0.1 eV had the right sign in 96% of pairs. Ten phonon energies were 37% too low, largely as they leave out the ions beyond the cell.", "light": "Missed. All 16 energies were too low, by 0.45 eV on average (17%; DD-r²SCAN's missed by 12% and HISS's by 11%) and by up to 1.3 in ZnO, though changes over 0.2 eV within a host all had the right sign. Ten widths in GaN were within 11% on average, but their order was unreliable.", "cross_sections": "Missed badly. 30 of 44 got a value. The 16 that release under three times their relaxation energy were off by a median factor of 10, and by up to 10⁵. The other 14 were off by a median factor of about 6,000, and by up to 10¹⁰ or more, nearly all too low, as were all 7 at attractive centres.", "barriers": "Missed. The cross-sections' own had a value for only 11, which missed by 0.02 eV on average, or as much as their size. Of the 16 classical barriers on the curves, 8 were under 0.1 eV, and the rest were 0.12 to 2.3 eV. So a high barrier or a small cross-section here doesn't show that the real capture is slow."}, "known_error": "A random sample, of 69 levels of 25 defects, was repeated in HSE06 in a cell about twice as large, at one k-point. In gaps over 2 eV the levels moved by 0.3% of the gap on average, the relaxation energies by 1.5% of their mean and the barriers by 5% of theirs. In narrower gaps those were 1.3%, 7% and 27%, the last mostly in a few cases. Cross-sections typically moved under twofold, but at worst by over 10⁵ (in Ge). By the later, fuller set of those repeats, about one in nine distances between the minima, and one in seven Huang–Rhys factors, moved by 10% or more. Searching 26 crossings in all coordinates changed their barriers by about 20% of their mean, and lowered 5 by over 0.1 eV. In a small cell, VASP's HSE06 repeated 172 sums of the two relaxation energies to 0.3% of their mean in the wider gaps, and to 0.5% in the narrower. In one more it ended in another electronic state, and was 55% higher. A barrier that rests on an extended curve is rough. Searching 61 defects again, with three times the random moves, found a lower state at 7 of their 183 stable charges (4%).", "definitions": "Q is the mass-weighted distance along the straight line from the higher charge's minimum (x = 0) to the lower's (x = 1). A charge's relaxation energy is its energy at the other's structure above its own minimum. Its phonon energy is from the cell's curvature along Q about that minimum, and its Huang–Rhys factor counts the phonons in its relaxation. A barrier on the curves is the least classical energy at which the two states meet, with the carrier at its band's edge. Tunnelling or a crossing off the line can make a real activation energy far lower, and a repulsive centre's field adds to it. Marcus's is (released − λ)²/4λ, for the mean relaxation energy λ, where the two are within twofold. A capture is inverted if it releases more than the final charge's relaxation energy. Light's energies are vertical ones, between the level and that band's edge. They're given where they lie in the gap and both charges keep the carrier on the defect, and don't show that it glows. A width is at half height, for a Gaussian. It takes one vibration along the line for all those in the cell, and so is narrower than they would give wherever soft and stiff ones both take part. A cross-section is for direct capture by many phonons alone, into one final structure, and is the coefficient over √(3kT/m), with the density-of-states mass. It leaves out capture through excited or hydrogen-like states, other vibrations, Auger capture and light, so a real one can be far larger. The carrier is taken to be in its band, though many oxides trap holes by themselves. A host's atom between the sites, with an empty site beside it, has sometimes just swung aside by about 1 Å, with its bonds whole. A small v is a vacancy.", "notes_with_values_in_HSE06_unless_they_name_another_method": ["Some of these results are doubtful; see the notes after them."], "band_gap_eV": {"HSE06": 3.02, "DD-r²SCAN": 4.08, "HISS": 4.04, "r²SCAN": 1.79}, "level_above_valence_band_eV": {"HSE06": 1.45, "DD-r²SCAN": 2.13, "HISS": 2.03, "r²SCAN": 0.63}, "distance_between_the_minima_u½Å": {"HSE06": 2.96, "DD-r²SCAN": 3.07, "HISS": 3.17, "r²SCAN": 1.37}, "longest_move_of_an_atom_Å": {"HSE06": 0.18, "DD-r²SCAN": 0.19, "HISS": 0.2, "r²SCAN": 0.08}, "part_of_each_relaxation_energy_from_ions_beyond_the_cell_eV": 0.26, "states": [{"charge": -2, "net_spin_μB": 2, "structure_in_HSE06": "One Li lies on a 5-fold site of Zn, with 5 O at 1.98 to 2.22 Å. A 6-fold site of In is empty, 3.71 Å from the Li.", "relaxation_is_a_rough_one_from_an_extended_curve_in": "HSE06 and r²SCAN", "relaxation_energy_eV": {"HSE06": 1.02, "DD-r²SCAN": 1.17, "HISS": 1.27, "r²SCAN": 0.36}, "phonon_energy_meV": {"HSE06": 27, "DD-r²SCAN": 28, "HISS": 28, "r²SCAN": 21}, "Huang_Rhys_factor": {"HSE06": 32.0, "DD-r²SCAN": 37.0, "HISS": 40.0, "r²SCAN": 8.1}}, {"charge": -3, "net_spin_μB": 1, "structure_in_HSE06": "One Li lies on a 5-fold site of Zn, with 5 O at 1.98 to 2.21 Å. A 6-fold site of In is empty, 3.71 Å from the Li.", "relaxation_energy_eV": {"HSE06": 1.22, "DD-r²SCAN": 1.3, "HISS": 1.38, "r²SCAN": 0.51}, "phonon_energy_meV": {"HSE06": 32, "DD-r²SCAN": 33, "HISS": 33, "r²SCAN": 34}, "Huang_Rhys_factor": {"HSE06": 33.0, "DD-r²SCAN": 36.0, "HISS": 38.0, "r²SCAN": 11.0}}], "electron_capture": {"reaction": "Li_Zn–v_In(-2) + e⁻ → Li_Zn–v_In(-3)", "centre": "repulsive", "energy_released_eV": {"HSE06": 1.57, "DD-r²SCAN": 1.95, "HISS": 2.01, "r²SCAN": 1.16}, "barrier_rests_on_an_extended_curve_in": "HSE06 and r²SCAN", "barrier_on_the_curves_eV": {"HSE06": 0.02, "DD-r²SCAN": 0.08, "HISS": 0.07, "r²SCAN": 0.16}, "Marcus's_barrier_eV": {"HSE06": 0.04, "DD-r²SCAN": 0.1, "HISS": 0.09, "r²SCAN": 0.31}, "emitted_light_eV": {"HSE06": 0.35, "DD-r²SCAN": 0.65, "HISS": 0.63, "r²SCAN": 0.65}, "its_width_at_0_K_eV": {"DD-r²SCAN": 0.52, "r²SCAN": 0.41}, "absorbed_light_that_frees_the_carrier_eV": {"DD-r²SCAN": 3.13, "HISS": 3.28}, "doubts_on_the_cross_section": "In HSE06 the curves cross close to the minimum at which the coupling was taken, where a coupling that is linear in the move vanishes, so the cross-section may be off tenfold or more, mostly by being too small.", "direct_multiphonon_cross_section_at_300_K_cm²": {"HSE06": 2.4e-19, "DD-r²SCAN": 1.1e-19, "HISS": 1.3e-19, "r²SCAN": 2.8e-20}, "its_range_among_the_hybrids_in_decades": 0.3, "in_HSE06": {"coupling_eV_per_u½Å": 0.029, "coupling_taken_at": "Li_Zn–v_In(-2)", "Sommerfeld_factor_at_300_K": 0.0024, "coefficient_at_300_K_cm³_per_s": 5.5e-12, "cross_section_cm²": {"150 K": 2.7e-20, "450 K": 6.2e-19}, "its_activation_energy_near_300_K_eV": 0.07}}, "hole_capture": {"reaction": "Li_Zn–v_In(-3) + h⁺ → Li_Zn–v_In(-2)", "centre": "attractive", "energy_released_eV": {"HSE06": 1.45, "DD-r²SCAN": 2.13, "HISS": 2.03, "r²SCAN": 0.63}, "barrier_rests_on_an_extended_curve_in": "HSE06, DD-r²SCAN, HISS and r²SCAN", "barrier_on_the_curves_eV": {"HSE06": 0.06, "DD-r²SCAN": 0.25, "HISS": 0.14, "r²SCAN": 0.06}, "Marcus's_barrier_eV": {"HSE06": 0.02, "DD-r²SCAN": 0.16, "HISS": 0.09, "r²SCAN": 0.02}, "emitted_light_eV": {"DD-r²SCAN": 0.96, "HISS": 0.76}, "its_width_at_0_K_eV": {"DD-r²SCAN": 0.48, "HISS": 0.5}, "absorbed_light_that_frees_the_carrier_eV": {"HSE06": 2.67, "DD-r²SCAN": 3.43, "HISS": 3.41, "r²SCAN": 1.14}, "doubts_on_the_cross_section": "A value over 2.1e-14 cm² passes what s-wave scattering allows at 300 K, so it only shows that the capture is very fast.", "direct_multiphonon_cross_section_at_300_K_cm²": {"HSE06": 7e-14, "DD-r²SCAN": 6.2e-16, "HISS": 8.7e-15, "r²SCAN": 2.8e-14}, "its_range_among_the_hybrids_in_decades": 2.1, "in_HSE06": {"coupling_eV_per_u½Å": 0.013, "coupling_taken_at": "Li_Zn–v_In(-2)", "Sommerfeld_factor_at_300_K": 53.0, "coefficient_at_300_K_cm³_per_s": 5.7e-07, "cross_section_cm²": {"150 K": 9.6e-14, "450 K": 6.1e-14}, "its_activation_energy_near_300_K_eV": -0.01}}, "agreement_between_methods": {"the_level_lies": {"in the gap's lower half": "HSE06 and r²SCAN", "in the gap's upper half": "DD-r²SCAN and HISS"}, "the_lower_barrier_on_the_curves_is": {"neither, within 0.05 eV or both too high": "HSE06", "the electron's": "DD-r²SCAN and HISS", "the hole's": "r²SCAN"}, "the_electron's_capture_is": {"inverted": "HSE06, DD-r²SCAN, HISS and r²SCAN"}, "the_hole's_capture_is": {"inverted": "HSE06, DD-r²SCAN, HISS and r²SCAN"}, "range_of_λ_among_the_hybrids_as_percent_of_its_mean": 17}, "atoms_in_HSE06": {"orbital_that_takes_the_carrier": "By Löwdin's projections at x = 0.5 and one k-point, which can make like atoms differ, it has 80% on O6 (mostly p), and 2% on the half of the atoms that is furthest from the defect.", "bonds_and_near_distances_that_change_most_Å_from_-2_to_-3": ["Zn1–O12 2.202 → 2.395", "In1–O6 2.229 → 2.055", "In2–O6 2.229 → 2.056", "Zn1–O6 2.020 → 1.885", "O10–O7 3.611 → 3.709", "O9–O6 3.654 → 3.734", "O10–O9 4.841 → 4.920", "Ga1–O11 2.162 → 2.089", "Zn2–O13 2.349 → 2.420"], "shortest_distances_between_a_vacancy's_neighbours_Å": ["O–O 3.11 → 3.14 (2.86 in the perfect crystal)", "O–O 3.11 → 3.15 (2.86 in the perfect crystal)", "O–O 3.17 → 3.17 (2.86 in the perfect crystal)", "O–O 3.17 → 3.18 (2.86 in the perfect crystal)", "O–O 3.20 → 3.24 (2.95 in the perfect crystal)", "O–O 3.20 → 3.25 (2.95 in the perfect crystal)"], "columns": "atom | place at x = 0, in Å from the defect's middle | move to x = 1, in Å | moments at x = 0 and 1, in μB | Bader charges likewise", "nearest_atoms": ["Li1 | 0.81 0.47 1.60 | 0.00 -0.01 0.00 | 0.01 0.01 | 0.90 0.90", "O1 | 2.56 -0.42 1.85 | 0.01 0.00 0.00 | 0.01 0.01 | -1.36 -1.37", "O2 | 0.91 2.44 1.85 | 0.01 -0.01 -0.01 | 0.01 0.01 | -1.36 -1.37", "O3 | 1.02 0.58 -0.38 | 0.00 -0.01 0.00 | 0.90 0.90 | -0.74 -0.74", "O4 | -0.91 -0.52 1.73 | -0.01 0.00 0.01 | 0.01 0.01 | -1.36 -1.37", "O5 | 0.93 0.53 3.81 | 0.00 0.00 0.00 | 0.00 0.00 | -1.36 -1.37", "O6 | -2.63 -1.51 -2.74 | -0.06 -0.03 0.04 | 0.87 0.00 | -0.74 -1.30", "O7 | -0.85 -2.57 -0.42 | 0.01 -0.05 0.03 | 0.01 0.00 | -1.31 -1.33", "O8 | -0.78 1.63 -2.77 | 0.01 0.01 0.00 | 0.01 0.01 | -1.32 -1.32", "O9 | 1.03 -1.50 -2.78 | 0.02 0.00 -0.01 | 0.01 0.01 | -1.32 -1.32", "O10 | -2.66 0.56 -0.41 | -0.04 0.03 0.03 | 0.01 0.00 | -1.32 -1.33", "In1 | -2.45 -3.36 -1.51 | 0.00 0.10 -0.09 | 0.01 0.00 | 1.98 1.97", "In2 | -4.14 -0.43 -1.50 | 0.08 -0.05 -0.09 | 0.01 0.00 | 1.98 1.97", "Zn1 | -2.43 -1.41 -4.75 | -0.03 -0.02 0.18 | 0.02 0.00 | 1.36 1.35", "O11 | -4.18 -0.52 -5.00 | -0.03 0.01 -0.04 | 0.01 0.00 | -1.33 -1.34", "O12 | -2.55 -1.47 -6.95 | -0.01 -0.01 -0.01 | 0.00 0.00 | -1.35 -1.35", "Zn2 | -2.48 -5.24 1.38 | 0.00 0.03 -0.05 | 0.00 0.00 | 1.35 1.34", "Ga1 | -4.18 -0.50 -7.16 | 0.00 -0.01 0.03 | 0.00 0.00 | 1.98 1.99", "O13 | -2.41 -5.22 3.73 | 0.00 0.00 0.02 | 0.00 0.00 | -1.35 -1.35"]}, "curves_in_HSE06": {"columns": "x | Q in u½Å | the cell's energy in eV above its own minimum, of Li_Zn–v_In(-2) | of Li_Zn–v_In(-3). Brackets mark a point that the curve leaves out, as one charge's electrons are changing their state there or before it, and a dash one that wasn't obtained.", "points": ["-1.90 | -5.64 | 2.606 | –", "-1.39 | -4.11 | 1.396 | –", "-0.90 | -2.65 | 0.592 | –", "-0.42 | -1.26 | 0.136 | (1.726)", "0.00 | 0.00 | 0.000 | 0.960", "0.25 | 0.74 | 0.048 | 0.558", "0.50 | 1.48 | 0.193 | 0.257", "0.75 | 2.22 | 0.427 | 0.066", "1.00 | 2.96 | (0.698) | 0.000", "1.37 | 4.05 | (0.955) | 0.156", "1.71 | 5.07 | – | 0.620", "2.05 | 6.06 | – | 1.422", "2.38 | 7.06 | – | 2.626"]}, "repeats": {"HSE06_in_84_sites_at_one_k_point": {"note": "A relaxation energy is a rough one, from an extended curve.", "level_above_valence_band_eV": 1.45, "distance_u½Å": 2.8, "relaxation_energies_eV": [1.0, 1.2], "barriers_eV": {"electron": 0.03, "hole": 0.06}}, "HSE06_in_336_sites_at_one_k_point": {"level_above_valence_band_eV": 1.43, "distance_u½Å": 2.94, "relaxation_energies_eV": [0.95, 1.23], "barriers_eV": {"electron": 0.03, "hole": 0.05}, "cross_sections_at_300_K_cm²": {"electron": 3.4e-19, "hole": 2.3e-13}}}, "host_crystal": {"primitive_cell_Å": ["6.6346 0.0248 0.0275", "-1.6479 2.8543 0.0000", "1.6985 0.9806 8.6074"], "supercell_matrix": [[-2, -3, 1], [0, 3, -1], [-1, -3, -1]], "nearest_image_Å": 13.2, "means_over_directions_in_r²SCAN": {"optical_permittivity": 4.05, "static_permittivity": 11.9, "mean_longitudinal_optical_phonon_meV": 70}, "masses_of_one_band_and_valley_in_HSE06": {"electron": {"density_of_states": 0.25, "harmonic_mean": 0.25}, "hole": {"density_of_states": 2.1, "harmonic_mean": 1.7}}}, "notes_on_the_results": {"notes_with_values_in_HSE06_unless_they_name_another_method": ["Li_Zn–v_In(-2) is never the lowest charge (a negative U), by at least 0.28 eV: -1 and -3 are equal at 1.74 eV from the valence band's edge.", "In the search for starts this pair at -3 lay above its separated parts at every Fermi level, so there it isn't bound, and would last only while they can't move."]}, "run_times": ["HSE06 relaxation and search for lower electronic states in our DFT code, 3 runs (167 atoms): 30 to 34 s each on one H200.", "HSE06 in our DFT code: both charges' relaxations, the points of both curves, and the searches for lower electronic states, 3 runs (83 to 335 atoms): 158 to 870 s each on one H200.", "HSE06 relaxation of the perfect supercell, and band edges in the primitive cell, in our DFT code, 3 runs (84 to 336 atoms): 17 to 28 s each on one H200.", "HSE06 electron–phonon couplings with the band edges in our DFT code, 2 runs (167 to 335 atoms): 218 to 956 s each on one H200.", "DD-r²SCAN in our DFT code: both charges' relaxations, the points of both curves, and the searches for lower electronic states (167 atoms): 321 s on one H200.", "DD-r²SCAN relaxation of the perfect supercell, and band edges in the primitive cell, in our DFT code (168 atoms): 27 s on one H200.", "HISS in our DFT code: both charges' relaxations, the points of both curves, and the searches for lower electronic states (167 atoms): 379 s on one H200.", "HISS relaxation of the perfect supercell, and band edges in the primitive cell, in our DFT code (168 atoms): 41 s on one H200.", "r²SCAN in our DFT code: both charges' relaxations, the points of both curves, and the searches for lower electronic states (167 atoms): 1,129 s on 32 vCPUs (AMD EPYC).", "r²SCAN relaxation of the perfect supercell, and band edges in the primitive cell, in our DFT code (168 atoms): 18 s on 32 vCPUs (AMD EPYC).", "HSE06 search for the two states' crossing in all coordinates, in our DFT code, 2 runs (167 atoms): 493 to 1,885 s each on one H200.", "two points in the RPA on HSE06's orbitals in our DFT code, in the small cell, 2 runs (83 atoms): 256 to 258 s each on one H200."]}